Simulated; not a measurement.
{"formula": "La2Ni5Ir5", "space_group": "Pmmm", "property": "Mössbauer parameters", "of": {"nucleus": "193Ir"}, "method": {"name": "r²SCAN", "program": "dft", "known_error": "These runs use's own PAW data, which differ from the ground state's."}, "notes": ["Spin–orbit coupling is left out, which can move the gradients at and beside Ir. In our tests it moved some heavy elements' by next to nothing, and Bi's in Bi₂Se₃ by over half."], "structure": {"cell": {"a": 4.022, "b": 5.273, "c": 8.944}, "sites": [["La", "1a", 0, 0, 0], ["La", "1g", 0, 0.5, 0.5], ["Ni", "1d", 0.5, 0, 0.5], ["Ni", "2q", 0, 0, 0.3442], ["Ni", "2r", 0, 0.5, 0.1684], ["Ir", "1f", 0.5, 0.5, 0], ["Ir", "4v", 0.5, 0.2458, 0.2534]], "relaxed_in": "r²SCAN", "starting_structure": "a calculated one from the Alexandria database"}, "values": {"sites": {"Ir1": {"isomer_shift_mm_per_s": 1.44, "quadrupole_splitting_mm_per_s": -3.38, "Vzz_1e21_V_per_m2": -21.9, "asymmetry": 0.15, "Vzz_axis": "along c"}, "Ir2": {"isomer_shift_mm_per_s": 1.44, "quadrupole_splitting_mm_per_s": -3.36, "Vzz_1e21_V_per_m2": -21.5, "asymmetry": 0.27, "Vzz_axis": "at 53° to its shortest bond (to Ni)"}}, "mean_isomer_shift_mm_per_s": 1.44}, "ground_state": {"method": "r²SCAN", "program": "dft", "energy_above_hull_meV_per_atom": 1, "magnetic_order": "none"}, "notes_on_the_results": {"notes": ["The parameters are for atoms at rest. Velocities are for the γ ray of 73 keV. The splitting has the sign of eQVzz, for the ground level's tabulated quadrupole moment Q of +751 mb (Stone, IAEA, INDC(NDS)-0833, 2021). A site's number counts its element's sites in the structure's order.", "By Löwdin's projections in the DFT code, Ir1's d orbitals hold 7.96 electrons, and dxy + dx²−y² − (dxz + dyz)/2 − dz² is +0.26, with z along the axis of Vzz; Ir2's d orbitals hold 8.00 electrons, and dxy + dx²−y² − (dxz + dyz)/2 − dz² is +0.24, with z along the axis of Vzz. These counts move charge from anions to cations, so they compare only between sites with like neighbours, and to about 0.03 electron. A positive imbalance makes Vzz more positive, but uneven p orbitals, which aren't counted, often outweigh it.", "The isomer shift is against Ir metal, from the density at the nucleus by a straight line that is fitted to the measured shifts of 7 sites. So few sites make the known error itself unsure, and five of them are complex ions, which we calculated in salts of our own choice."]}, "run_times": {"this_property": ["r²SCAN single point with electric field gradients (12 atoms, 990 k-points): 2.3 min on 4 vCPUs (Intel Xeon).", "r²SCAN single point with electric field gradients on a coarser k-mesh as a check (12 atoms, 448 k-points): 32 s on 4 vCPUs (Intel Xeon).", "r²SCAN single point (12 atoms, 448 k-points): 72 s on 4 vCPUs (AMD EPYC).", "Together these used 16 vCPU-minutes."]}}